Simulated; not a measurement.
{"formula": "Sr2CoO4", "space_group": "I4/mmm", "property": "relaxed structure and formation energy", "method": {"name": "r²SCAN+U (U = 2.3 eV on Co)", "program": "dft", "known_error": "On oxides and halides with a U in our tests, it missed measured formation enthalpies by 0.03 eV per atom and volumes by 1% on average."}, "notes": ["A learned potential took the relaxation's first steps, and DFT finished it. No distortion of lower symmetry was looked for, except any that an order of spins or orbitals brings, so the crystal may be unstable against one.", "The hull is built from a list of measured and predicted phases of these elements, in the same method. Most of those were relaxed by a learned potential and then loosely by DFT, which in a few left the potential's cell as it was.", "The energies of the metals with a U, and of O₂, F₂ and Cl₂, each have a shift that is fitted to measured formation enthalpies.", "The states at the Fermi level are averaged over about 0.1 eV.", "A label such as O1 counts that element's sites, in the structure's order.", "The formation energy is relative to fcc Sr (ferromagnetic in r²SCAN+U, unlike the real metal; the moments lower it by about 8 meV per atom), Co's fitted energy and O₂'s fitted energy.", "A real form can lie above another if it is made at high pressure or temperature. DFT can also misrank two forms, as r²SCAN puts rutile above anatase, and hcp Co above bcc.", "r²SCAN+U can choose the wrong magnetic order, or give one to a crystal that really has none."], "caution": "Some of these results are doubtful; see the notes after them.", "structure": {"cell": {"a": 3.884, "c": 12.195}, "sites": [["Sr", "4e", 0, 0, 0.3605], ["Co", "2a", 0, 0, 0], ["O", "4c", 0, 0.5, 0], ["O", "4e", 0, 0, 0.1549]], "relaxed_in": "r²SCAN+U (U = 2.3 eV on Co)", "before_relaxation": {"source": "a calculated one from the Materials Project", "space_group": "I4/mmm", "cell": {"a": 3.776, "c": 12.51}, "sites": [["Sr", "4e", 0, 0, 0.3565], ["Co", "2a", 0, 0, 0], ["O", "4c", 0, 0.5, 0], ["O", "4e", 0, 0, 0.1564]]}}, "values": {"formation_energy_eV_per_atom": -2.268, "energy_above_hull_meV_per_atom": 11, "band_gap_eV": 0.0, "states_at_fermi_level_per_eV_per_atom": 0.09, "unenhanced_sommerfeld_coefficient_mJ_per_K2_per_mol_of_atoms": 0.22, "density_g_per_cm3": 5.38, "volume_Å3_per_atom": 13.14, "magnetic_order": "ferromagnetic", "kind_of_order_is_decided_in_this_method": false, "net_moment_μB_per_formula_unit": 3.0, "dimensions_of_bonding": 3, "is_polar": false, "nearest_neighbours_Å": {"Co–O": 1.89, "Sr–O": 2.51}, "neighbours": {"Sr": "9 O (1 at 2.51, 4 at 2.58 and 4 at 2.75 Å)", "Co": "6 O (2 at 1.89 and 4 at 1.94 Å) [CoO₆ octahedron]", "O1": "2 Co at 1.94 Å (180° apart) and 4 Sr at 2.58 Å", "O2": "1 Co at 1.89 Å and 5 Sr (1 at 2.51 and 4 at 2.75 Å)"}, "shortest_distances_of_other_pairs_Å": {"Sr–Co": 3.23, "Sr–Sr": 3.4, "Co–Co": 3.88}, "lowest_mixture_of_other_formulas": [{"formula": "Sr6Co5O15", "space_group": "R3", "share_of_atoms": 0.743, "formation_energy_eV_per_atom": -2.112, "structure_is_from": "the Materials Project"}, {"formula": "SrO", "space_group": "Fm-3m", "share_of_atoms": 0.171, "formation_energy_eV_per_atom": -3.05, "structure_is_from": "the Materials Project"}, {"formula": "SrO2", "space_group": "C2/c", "share_of_atoms": 0.086, "formation_energy_eV_per_atom": -2.196, "structure_is_from": "OQMD"}], "energy_above_that_mixture_meV_per_atom": 11}, "measured": ["The measured magnetic order is ferromagnetic, on films and polycrystals (quoted by Li et al., Scientific Reports, 2016).", "The measured Curie temperature is 255 K, on films and polycrystals (quoted by Li et al., Scientific Reports, 2016).", "The measured direction of the moments is along c, from the magnetisation, on a film (quoted by Pandey, arXiv:1001.1405, 2010).", "A real order can be non-collinear, or repeat over a longer distance than any of the few arrangements that are calculated."], "notes_on_the_results": {"notes": ["One compound that might be among its lowest competing phases, Sr₅Co₄O₁₂ (from the Materials Project, space group P-3c1, with 126 atoms in its primitive cell), went uncalculated, so the energy above the hull may be too low.", "Another structure of this formula, one from the Materials Project in space group C2/m, lies 11 meV per atom below the crystal. That structure has a formation energy of −2.280 eV per atom and 13.1 Å³ per atom, and is listed with 28 atoms in its primitive cell. On its own mesh of k-points, that structure's gap is 0.8 eV in r²SCAN+U (a full calculation may find another magnetic order, and a gap that differs by about 1 eV).", "The SrO₂ in the mixture lies 9 meV per atom below a measured form, which is in space group I4/mmm (COD 1010114).", "The relaxed crystal is itself among the listed phases, one from the Materials Project, and the Materials Project or the COD lists a sample in its space group.", "The magnetic order is undecided, since the lowest states are too close to rank with confidence.", "The Co ions lie on a symmetry axis and, by a rough count from the net moment, may have their d level partly filled, and no run started from a Jahn–Teller distortion that alternates from ion to ion. So r²SCAN+U could have missed a gap that needs such a distortion, or an order of the orbitals or charges.", "Occupations of the d shells' natural orbitals, out of 1 for each spin, with U = 2.3 eV on Co: Co, majority 1.00 × 3, 0.89, 0.86 and minority 1.00, 0.46, 0.26, 0.23 × 2.", "The electrons with a U may settle in several states, and this is the lowest that a search found in this cell.", "Its electrons could fill whole bands, but these overlap the next by at least 1.79 eV.", "The crystal comes out as a metal with its U, which suits insulators: a U favours moments, and an order of charges or orbitals that would open a gap can be missed."]}, "run_times": {"relaxation_and_ground_state": ["r²SCAN+U single point, 15 runs: from 3 s (7 atoms, 288 k-points, light settings) to 17 s (7 atoms, 972 k-points, spin-polarised) on 4 vCPUs (AMD EPYC), summing to 1.9 min.", "r²SCAN+U single point, 5 runs (spin-polarised): from 5 s (14 atoms, 144 k-points, light settings) to 2.1 min (28 atoms, 400 k-points) on 16 vCPUs, summing to 3.3 min.", "r²SCAN+U search for the lowest filling of the orbitals, 2 runs (7 atoms, 32 k-points, spin-polarised, light settings): 3 to 38 s each on 4 vCPUs (AMD EPYC).", "r²SCAN+U relaxation, 2 runs (spin-polarised, 6 steps): 36 s (7 atoms, 400 k-points) and 3.1 min (28 atoms, 120 k-points) on 16 vCPUs (AMD EPYC).", "r²SCAN+U single point with band energies, 2 runs (7 atoms, 1,600 k-points, spin-polarised): 10 s (bands at 25 k-points) and 14 s (bands at 210 k-points) on 16 vCPUs (AMD EPYC).", "Together these used 2.1 vCPU-hours."]}}